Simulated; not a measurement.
{"material": "amorphous Y₀.₆Si₀.₄O₁.₂₄N₀.₃₁ on 4H-SiC", "family": "amorphous insulators on GaN and silicon carbide", "design": {"channel": "4H-SiC", "host": "Y", "guest": "Si", "share": 0.4, "nitrogen": 0.2}, "what": "one cell of amorphous Y₀.₆Si₀.₄O₁.₂₄N₀.₃₁", "formula": "Y25N13O52Si17", "method": "Quenched from the melt with the learned potential PET-MAD, which also gave the vibrations, and relaxed with its cell in r²SCAN (our DFT code). The gap with vibrations is from one snapshot, so its difference from the gap at rest is noisy. A gap is at Γ. It passes over one filled level for every 20 anions, and up to as many empty ones that are spread over fewer than ten atoms. The optical permittivity is from r²SCAN in VASP.", "check_against_measurements": {"summary": "Barriers for holes were compared with 18 photoemission values from three groups, mostly of simple oxides on GaN. A change of insulator within one group's values was 0.63 eV off, against 1.03 eV for predicting no change, but among the metal oxides alone it was hardly better than predicting no change. Barriers for electrons failed the same check (1.6 eV off, no better than no change), and oxynitrides, the interface's own dipole and the other properties are unchecked.", "properties": {"barrier for holes": {"bar": "missed, with an error in a change of 0.63 eV, where 0.5 was allowed and predicting no change gives 1.03", "least_change_taken_as_resolved": "0.65 eV"}}, "failed": {"barrier for electrons": "an error in a change of 1.63 eV, against a bar of 0.50 and 1.60 for predicting no change"}}, "known_limit": "Against 12 measured cases on GaN and SiC, ten of this method's conduction edges were within about 0.8 eV, as often high as low. MgO's was about 3 eV too low, and that of an oxide of Al and Ti 1.5 eV too high. So a change in the barrier for electrons between insulators was no better than predicting none.", "caveats": ["By our own rule, a cell is partly crystallised if its cations' strongest Bragg peak is over half a perfect crystal's. Glassy ones have 0.15 to 0.4 of it, and some lie between.", "The hybrid's gaps of these glasses can miss those of real films by about 2 eV either way. Silica's is 9.9 eV against a measured 8.9 (Afanas'ev and Stesmans, 2000), and MgO's barriers on GaN are 2.3 eV for holes and 0.1 for electrons, against a measured 1.2 and 2.8 (Supardan and colleagues, 2019)."], "quench_ps": 13.8, "partly_crystallised": false, "density_g_cm3": 4.186, "optical_permittivity_zz": 3.529, "gap_ev": {"r2scan": 3.691, "hse06": 4.603, "dielectric_dependent_pbe0": 5.615, "dielectric_dependent_pbe0_with_vibrations": 5.461}, "cations": {"Si": {"anions_around": 4.0, "median_bond_angstrom": 1.665}, "Y": {"anions_around": 6.56, "median_bond_angstrom": 2.334}}, "largest_force_left_ev_angstrom": 0.045, "structure_from_learned_potential": {"lattice_angstrom": [[11.406, 0.0, 0.0], [0.0, 11.406, 0.0], [0.0, 0.0, 11.406]], "sites_fractional": [["Y", 0.0574, 0.0804, 0.1109], ["Y", 0.3032, 0.6943, 0.6424], ["Si", 0.0908, 0.5772, 0.1373], ["Y", 0.3981, 0.0899, 0.3495], ["O", 0.6118, 0.9134, 0.4741], ["Y", 0.7138, 0.6539, 0.0277], ["Y", 0.5015, 0.2978, 0.8855], ["Y", 0.7325, 0.537, 0.4955], ["N", 0.7471, 0.2798, 0.2343], ["O", 0.6057, 0.4566, 0.7957], ["O", 0.9906, 0.675, 0.1491], ["Y", 0.3395, 0.7055, 0.9623], ["O", 0.8089, 0.3282, 0.864], ["Y", 0.6878, 0.0811, 0.0781], ["N", 0.9534, 0.9902, 0.5097], ["O", 0.8811, 0.105, 0.0164], ["O", 0.5826, 0.1492, 0.3515], ["O", 0.0035, 0.6495, 0.6751], ["O", 0.7276, 0.4647, 0.0877], ["Y", 0.504, 0.7707, 0.3837], ["O", 0.9651, 0.26, 0.6576], ["Si", 0.0627, 0.6442, 0.8116], ["N", 0.6486, 0.3609, 0.4596], ["N", 0.5348, 0.7216, 0.032], ["O", 0.1768, 0.8467, 0.6177], ["Y", 0.898, 0.3268, 0.0378], ["Y", 0.1779, 0.4093, 0.9727], ["Y", 0.7879, 0.9328, 0.4022], ["O", 0.6187, 0.2063, 0.733], ["Si", 0.6277, 0.281, 0.3385], ["Si", 0.5125, 0.9374, 0.5763], ["O", 0.913, 0.8043, 0.3286], ["O", 0.3414, 0.8847, 0.8747], ["N", 0.5647, 0.9685, 0.7087], ["O", 0.6014, 0.6077, 0.3831], ["O", 0.2393, 0.154, 0.4422], ["Si", 0.6568, 0.3554, 0.1374], ["O", 0.3593, 0.9054, 0.3489], ["O", 0.8126, 0.0562, 0.2554], ["Y", 0.4666, 0.4721, 0.4024], ["Si", 0.3431, 0.4291, 0.6463], ["O", 0.7345, 0.7937, 0.8824], ["O", 0.9748, 0.2279, 0.2241], ["O", 0.8029, 0.4445, 0.6668], ["Si", 0.2478, 0.2975, 0.4262], ["Si", 0.4006, 0.3046, 0.18], ["O", 0.1809, 0.7833, 0.2867], ["Si", 0.853, 0.1884, 0.2894], ["O", 0.5823, 0.8614, 0.2347], ["N", 0.3257, 0.3322, 0.3064], ["Si", 0.8857, 0.9653, 0.6401], ["O", 0.9175, 0.5079, 0.4564], ["O", 0.3575, 0.6329, 0.3537], ["O", 0.9963, 0.9031, 0.1199], ["O", 0.1671, 0.6565, 0.4796], ["Y", 0.5466, 0.8438, 0.856], ["Y", 0.7688, 0.2604, 0.5961], ["O", 0.6579, 0.6348, 0.6569], ["O", 0.6287, 0.261, 0.0323], ["O", 0.8314, 0.8337, 0.5977], ["N", 0.5389, 0.3622, 0.23], ["Y", 0.0096, 0.1551, 0.8183], ["Y", 0.008, 0.4121, 0.3191], ["Y", 0.1589, 0.9109, 0.792], ["O", 0.3571, 0.3463, 0.762], ["Y", 0.0307, 0.4526, 0.6141], ["Si", 0.6595, 0.0694, 0.7528], ["N", 0.4536, 0.5193, 0.6057], ["O", 0.5369, 0.9608, 0.0337], ["O", 0.2, 0.5973, 0.0482], ["O", 0.1651, 0.1087, 0.7009], ["O", 0.8048, 0.7987, 0.1152], ["Y", 0.349, 0.1515, 0.684], ["O", 0.1932, 0.704, 0.8135], ["Si", 0.2735, 0.8838, 0.2374], ["Si", 0.5074, 0.8399, 0.1158], ["O", 0.1439, 0.0337, 0.9479], ["Si", 0.7547, 0.4436, 0.8039], ["N", 0.9551, 0.964, 0.77], ["Si", 0.5386, 0.5768, 0.717], ["O", 0.2169, 0.0112, 0.2034], ["N", 0.454, 0.6655, 0.7963], ["O", 0.9783, 0.7358, 0.8817], ["O", 0.0669, 0.5044, 0.8382], ["Y", 0.0612, 0.1525, 0.5255], ["O", 0.1443, 0.5611, 0.274], ["O", 0.7739, 0.0649, 0.6547], ["Y", 0.8801, 0.9059, 0.9456], ["O", 0.4098, 0.1625, 0.1572], ["O", 0.222, 0.5002, 0.6511], ["O", 0.0648, 0.2595, 0.9663], ["N", 0.3549, 0.8419, 0.1224], ["Y", 0.8198, 0.7053, 0.7423], ["O", 0.3427, 0.3277, 0.5391], ["N", 0.1145, 0.3461, 0.4611], ["Si", 0.9291, 0.7974, 0.1867], ["O", 0.4026, 0.1418, 0.8683], ["O", 0.4308, 0.0501, 0.5412], ["Si", 0.2186, 0.6581, 0.3499], ["O", 0.8722, 0.2157, 0.4274], ["O", 0.4391, 0.8137, 0.5689], ["N", 0.0342, 0.4452, 0.1122], ["Y", 0.3384, 0.0275, 0.0109], ["O", 0.7036, 0.0378, 0.8846], ["O", 0.3649, 0.3618, 0.0512], ["Y", 0.0334, 0.7934, 0.5134], ["O", 0.794, 0.5609, 0.8708]]}, "structure_after_r2scan": {"lattice_angstrom": [[11.088, 0.123, -0.321], [0.123, 11.605, 0.077], [-0.321, 0.077, 11.462]], "sites_fractional": [["Y", 0.0657, 0.0887, 0.1125], ["Y", 0.2989, 0.6856, 0.6424], ["Si", 0.0572, 0.5937, 0.133], ["Y", 0.3957, 0.0826, 0.3438], ["O", 0.6079, 0.9059, 0.4851], ["Y", 0.7388, 0.6529, 0.0315], ["Y", 0.5112, 0.2994, 0.8913], ["Y", 0.7223, 0.5253, 0.5005], ["N", 0.7562, 0.304, 0.2583], ["O", 0.6079, 0.4538, 0.7894], ["O", 0.9443, 0.6908, 0.1362], ["Y", 0.3461, 0.7003, 0.9733], ["O", 0.8026, 0.3194, 0.8588], ["Y", 0.706, 0.0602, 0.0717], ["N", 0.9493, 0.9914, 0.511], ["O", 0.8897, 0.1065, 0.0116], ["O", 0.5955, 0.143, 0.3553], ["O", 0.0088, 0.6423, 0.6741], ["O", 0.7088, 0.4633, 0.0836], ["Y", 0.5033, 0.7605, 0.3909], ["O", 0.9757, 0.2569, 0.6597], ["Si", 0.073, 0.6416, 0.8106], ["N", 0.6401, 0.3513, 0.4723], ["N", 0.5537, 0.721, 0.039], ["O", 0.1708, 0.8416, 0.6208], ["Y", 0.8864, 0.3189, 0.0354], ["Y", 0.1665, 0.421, 0.9982], ["Y", 0.7664, 0.955, 0.3942], ["O", 0.6124, 0.195, 0.7359], ["Si", 0.6296, 0.278, 0.3479], ["Si", 0.5022, 0.93, 0.5767], ["O", 0.9013, 0.8256, 0.3222], ["O", 0.3483, 0.8783, 0.887], ["N", 0.5443, 0.9702, 0.7133], ["O", 0.594, 0.5967, 0.3764], ["O", 0.2332, 0.1625, 0.4146], ["Si", 0.6555, 0.3542, 0.1475], ["O", 0.3632, 0.8997, 0.3521], ["O", 0.8131, 0.071, 0.2495], ["Y", 0.453, 0.469, 0.3918], ["Si", 0.3489, 0.4215, 0.6311], ["O", 0.7452, 0.7832, 0.8798], ["O", 0.9784, 0.2302, 0.2288], ["O", 0.8106, 0.4413, 0.6703], ["Si", 0.2366, 0.3043, 0.4053], ["Si", 0.3912, 0.308, 0.1753], ["O", 0.175, 0.789, 0.2763], ["Si", 0.858, 0.1957, 0.2958], ["O", 0.5969, 0.853, 0.2528], ["N", 0.2992, 0.3505, 0.2815], ["Si", 0.8892, 0.9677, 0.6411], ["O", 0.9081, 0.5146, 0.4575], ["O", 0.346, 0.6312, 0.3434], ["O", 0.0084, 0.9081, 0.1186], ["O", 0.164, 0.6655, 0.4749], ["Y", 0.55, 0.8355, 0.8611], ["Y", 0.7703, 0.2533, 0.606], ["O", 0.6566, 0.6314, 0.6539], ["O", 0.6463, 0.2512, 0.0485], ["O", 0.8414, 0.8343, 0.6136], ["N", 0.5337, 0.3528, 0.234], ["Y", 0.0377, 0.1583, 0.823], ["Y", 0.9861, 0.4233, 0.3156], ["Y", 0.1693, 0.9115, 0.7886], ["O", 0.3803, 0.3287, 0.737], ["Y", 0.0303, 0.4482, 0.6116], ["Si", 0.6561, 0.0595, 0.751], ["N", 0.4513, 0.5222, 0.6002], ["O", 0.5447, 0.9533, 0.0461], ["O", 0.1753, 0.6144, 0.0572], ["O", 0.1877, 0.1033, 0.7013], ["O", 0.7903, 0.8561, 0.1039], ["Y", 0.382, 0.137, 0.6955], ["O", 0.205, 0.6997, 0.815], ["Si", 0.2794, 0.8768, 0.2347], ["Si", 0.5246, 0.8328, 0.1264], ["O", 0.1524, 0.0374, 0.9487], ["Si", 0.7591, 0.4415, 0.8024], ["N", 0.9669, 0.9815, 0.77], ["Si", 0.539, 0.5747, 0.7156], ["O", 0.2323, 0.0073, 0.1977], ["N", 0.4607, 0.6612, 0.8006], ["O", 0.9876, 0.7358, 0.8743], ["O", 0.0786, 0.5051, 0.8434], ["Y", 0.0682, 0.1494, 0.5269], ["O", 0.1087, 0.5807, 0.2734], ["O", 0.7631, 0.0561, 0.6504], ["Y", 0.8935, 0.9075, 0.9328], ["O", 0.3964, 0.1686, 0.1583], ["O", 0.2236, 0.4894, 0.649], ["O", 0.0689, 0.2632, 0.9834], ["N", 0.368, 0.8292, 0.1314], ["Y", 0.8224, 0.695, 0.7409], ["O", 0.3444, 0.3405, 0.5105], ["N", 0.1043, 0.3485, 0.4545], ["Si", 0.9158, 0.8259, 0.1823], ["O", 0.4213, 0.1411, 0.8857], ["O", 0.4212, 0.0439, 0.533], ["Si", 0.2047, 0.6647, 0.344], ["O", 0.8723, 0.2055, 0.4364], ["O", 0.4337, 0.8067, 0.571], ["N", 0.0025, 0.4623, 0.1089], ["Y", 0.3486, 0.0251, 0.0173], ["O", 0.7103, 0.0187, 0.8793], ["O", 0.3687, 0.368, 0.0428], ["Y", 0.0203, 0.7954, 0.5124], ["O", 0.8035, 0.5514, 0.8752]]}, "run_times": ["r²SCAN and HSE06 on the channel's crystal in our DFT code (8 atoms): 8 s on 16 vCPUs (Intel Xeon).", "melt, quench and vibrations of the glass with PET-MAD, 6 runs (107 atoms): 1,632 to 2,508 s each on 4 vCPUs (AMD EPYC).", "r²SCAN relaxation of the glass in our DFT code, 6 runs (107 atoms): 101 to 307 s each on 16 vCPUs (AMD EPYC, Intel Xeon).", "levels of the glass in our DFT code, once with HSE06 and twice with dielectric-dependent PBE0, 6 runs (107 atoms): 181 to 461 s each on 16 vCPUs (AMD EPYC, Intel Xeon).", "melt and quench of the insulator on the channel with PET-MAD, 10 runs (281 atoms): 1,162 to 1,492 s each on 16 vCPUs (AMD EPYC).", "r²SCAN relaxation of the stack in our DFT code, 10 runs (377 atoms): 168 to 832 s each on 16 vCPUs (AMD EPYC, Intel Xeon)."]}